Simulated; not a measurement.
{"formula": "Sr2Ag2Al3", "space_group": "C2/m", "property": "plasma frequency and Fermi velocity", "method": {"name": "r²SCAN", "program": "The DFT code and BoltzTraP2 26.3.1", "known_error": "In our tests on 28 metals, its plasma frequencies missed the measured ones by 13% in the median and were mostly too high, most of all in the magnets Fe and FeSn, at 1.7 and 2.6 times the measured."}, "notes": ["BoltzTraP2 interpolated the bands from 947 irreducible k-points. The sums over the Fermi surface are at 300 K, without spin–orbit coupling. The plasma frequency is Drude's, unscreened. All electrons are taken to have one mean free path λ, which isn't calculated. Correlations that make electrons heavier are left out."], "values": {"plasma_frequency_eV": 4.23, "rms_fermi_velocity_1e5_m_per_s": 6.28, "resistivity_times_mean_free_path_1e-16_ohm_m2": 19.5, "lowest_plasma_frequency_eV": 3.5, "highest_plasma_frequency_eV": 4.6, "resistivity_times_mean_free_path_along_best_axis_1e-16_ohm_m2": 16.7, "resistivity_times_mean_free_path_along_worst_axis_1e-16_ohm_m2": 26.9}, "structure": {"cell": {"a": 11.671, "b": 4.378, "c": 7.792, "beta": 122.18}, "sites": [["Sr", "4i", 0.3676, 0, 0.2385], ["Ag", "4i", 0.3683, 0, 0.7977], ["Al", "2a", 0, 0, 0], ["Al", "4i", 0.1523, 0, 0.4297]], "relaxed_in": "r²SCAN", "starting_structure": "a calculated one from the Alexandria database"}, "ground_state": {"method": "r²SCAN", "program": "dft", "energy_above_hull_meV_per_atom": 44, "magnetic_order": "none"}, "notes_on_the_results": {"notes": ["The plasma frequency is 4.60 eV along b, 4.51 at 22° from [101] and 3.50 at 4° from [10−1], with a root mean square of 4.23. On their own k-mesh, these sums have 0.42 states per eV and atom at the Fermi level.", "The resistivity times λ is 16.7 × 10⁻¹⁶ Ω m² along b, 17.6 at 19° from [101] and 26.9 at 7° from [10−1], with a harmonic mean of 19.5."]}, "run_times": {"this_property": ["r²SCAN single point with band energies, 5 runs (7 atoms, 288 k-points): from 8 s (bands at 128 k-points) to 40 s (bands at 320 k-points) on 16 vCPUs, summing to 83 s.", "BoltzTraP2, band interpolation and Boltzmann transport, 3 runs (7 atoms, 4 bands): from 6 s (128 irreducible k-points) to 8 s (947 irreducible k-points) on 4 vCPUs (AMD EPYC), summing to 22 s.", "Together these used 24 vCPU-minutes."]}}